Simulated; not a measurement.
{"formula": "Zr2Ta3Ir", "space_group": "P6_3/mmc", "property": "surface energy and work function", "of": {"face": "(1 0 -1 1)", "terminations": ["Ir, with Ta at 0.37 Å beneath it as cut", "Ta, with Zr at 0.09 Å beneath it as cut"]}, "method": {"name": "r²SCAN on a slab", "program": "dft", "known_error": "In our r²SCAN tests, work functions were 0.2 eV too low on average and up to 0.7 (37 faces of 16 crystals), and five elements' mean surface energies within 21% of measurement; compounds' are untested."}, "notes": ["The surface stress is rough: in our test on one face of a metal, it went from 0.8 to 1.9 N/m with the mesh and the thickness.", "The cut breaks 21.8 Zr–Ta (3.24 Å), 9.1 Ta–Ir (2.70 Å), 9.1 Zr–Ir (3.25 Å), 9.1 Zr–Zr (3.31 to 3.37 Å) and 7.3 Ta–Ta (2.81 Å) bonds per nm², for the two new faces together.", "The slab's two sides differ, so its energy and stress are their means, and any pair of numbers is in the order of the terminations.", "The slab is bare and stoichiometric. A learned potential (PET-OMat) chose its cut and starting positions, from which r²SCAN relaxed it, with its middle held. A reconstruction may have been missed, and no other thickness was tried.", "The values leave out spin–orbit coupling."], "values": {"mean_surface_energy_J_per_m2": 2.7, "work_function_eV": [3.71, 3.44], "mean_tensile_surface_stress_averaged_over_directions_N_per_m": 2.3, "outer_atoms_move_out_from_slab_middle_A": [{"Ir": -0.5}, {"Ta": -0.27}]}, "structure": {"cell": {"a": 5.564, "c": 8.651}, "sites": [["Zr", "4f", "1/3", "2/3", 0.0587], ["Ta", "6h", 0.8315, 0.663, 0.25], ["Ir", "2a", 0, 0, 0]], "relaxed_in": "r²SCAN", "starting_structure": "a guess, made by putting other elements into another crystal's structure, and relaxing or resizing it with learned potentials", "slab": {"atoms": 36, "thickness_A": 12.6, "surface_cell": {"a": 5.56, "b": 10.29, "gamma": 74.3}}}, "ground_state": {"method": "r²SCAN", "program": "dft", "energy_above_hull_meV_per_atom": 0, "magnetic_order": "none"}, "notes_on_the_results": {"notes": ["Another cut of this face gives 2.65 J/m²."]}, "run_times": {"this_property": ["The learned potential PET-OMat, first guess at the structure, which DFT may not use (12 atoms): 12 s on 4 vCPUs (AMD EPYC).", "The learned potential PET-OMat, screening and relaxations of candidate slabs, 4 runs (at most 112 atoms): from 41 s to 2.6 min (both of those: 1 face) on 16 vCPUs, summing to 6.3 min.", "r²SCAN relaxation in a fixed cell, 7 runs (cell with vacuum): from 34 s (24 atoms, 49 k-points, 6 steps) to 7.3 min (72 atoms, 16 k-points, 8 steps) on 16 vCPUs (Intel Xeon), summing to 20 min.", "r²SCAN single point, 12 runs: from 30 s (12 atoms, 980 k-points) to 3.7 min (36 atoms, 60 k-points, cell with vacuum) on 16 vCPUs (Intel Xeon), summing to 24 min.", "r²SCAN single point (12 atoms, 800 k-points): 31 s on 4 vCPUs (Intel Xeon).", "Together these used 13 vCPU-hours.", "These runs were for 7 cuts of its faces together."]}}